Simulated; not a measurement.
{"formula": "CuPtSbS2", "space_group": "Cmc2_1", "property": "electric field gradients and quadrupole couplings", "method": {"name": "r²SCAN", "program": "dft", "known_error": "In our tests on 74 crystals, 83 quadrupole couplings of various elements lay typically 10% from the measured ones, and within 25% four times in five, though small ones can be far off."}, "notes": ["The gradients are for atoms at rest. Vzz is the tensor's principal value of largest size. A coupling is the size of eQVzz/h, for the isotope's tabulated quadrupole moment Q (Stone, IAEA, INDC(NDS)-0833, 2021). A site's number counts its element's sites in the structure's order.", "Spin–orbit coupling is left out, which can move the gradients at and beside Pt and Sb. In our tests it moved some heavy elements' by next to nothing, and Bi's in Bi₂Se₃ by over half.", "The remaining notes are on the crystal's structure and ground state.", "r²SCAN puts Cu's and Ag's filled d levels too high, so such a compound's gap is typically 0.6 to 1.1 eV too narrow, and can close."], "caution": "Some of these results are doubtful; see the notes after them.", "structure": {"cell": {"a": 3.895, "b": 16.112, "c": 6.098}, "sites": [["Cu", "4a", 0, 0.0511, 0], ["Pt", "4a", 0, 0.3305, 0.012], ["Sb", "4a", 0, 0.2674, 0.4019], ["S", "4a", 0, 0.0792, 0.6331], ["S", "4a", 0, 0.3902, 0.6425]], "relaxed_in": "r²SCAN", "starting_structure": "a calculated one, made by putting other elements into a structure from the Materials Project or the Crystallography Open Database and relaxing it with the learned potential PET-OMat"}, "values": {"sites": {"Cu": {"Vzz_1e21_V_per_m2": 1.97, "asymmetry": 0.74, "Vzz_axis": "along a", "isotope": "63Cu", "quadrupole_coupling_size_MHz": 10.5, "highest_NQR_line_MHz": 5.71}, "Pt": {"Vzz_1e21_V_per_m2": null}, "Sb": {"Vzz_1e21_V_per_m2": 24.2, "asymmetry": 0.11, "isotope": "121Sb", "quadrupole_coupling_size_MHz": 318, "highest_NQR_line_MHz": 95.1}, "S1": {"Vzz_1e21_V_per_m2": -9.88, "asymmetry": 0.13, "isotope": "33S", "quadrupole_coupling_size_MHz": 16.6, "highest_NQR_line_MHz": 8.32}, "S2": {"Vzz_1e21_V_per_m2": -10.9, "asymmetry": 0.7, "isotope": "33S", "quadrupole_coupling_size_MHz": 18.3, "highest_NQR_line_MHz": 9.85}}}, "ground_state": {"method": "r²SCAN", "program": "dft", "energy_above_hull_meV_per_atom": 0, "magnetic_order": "none"}, "notes_on_the_results": {"notes": ["In 10²¹ V/m², Vzz comes out as +5.96 (asymmetry 0.97) at Pt. That isn't given as a value, since it's what is left of large parts that cancel, on which our codes have disagreed.", "By Löwdin's projections, Cu's d orbitals hold 9.73 electrons, and dxy + dx²−y² − (dxz + dyz)/2 − dz² is 0.00, with z along the axis of Vzz. These counts move charge from anions to cations, so they compare only between sites with like neighbours, and to about 0.03 electron. A positive imbalance makes Vzz more positive, but uneven p orbitals, which aren't counted, often outweigh it.", "At Sb, S1 and S2, a coarser mesh of k-points may change the gradient by up to a quarter, or by 0.04 × 10²¹ V/m² where it is small.", "Where the asymmetry is near 1, Vzz's sign and axis say little."]}, "run_times": {"this_property": ["r²SCAN single point with electric field gradients, 2 runs (10 atoms): 28 s (960 k-points) and 37 s (2,058 k-points) on 16 vCPUs (AMD EPYC).", "r²SCAN single point (10 atoms, 450 k-points): 66 s on 4 vCPUs (AMD EPYC).", "Together these used 22 vCPU-minutes."]}}